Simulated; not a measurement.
{"formula": "Sr2AlGeP", "space_group": "P2_1/m", "property": "point defect", "of": {"defect": "Al vacancy"}, "method": {"name": "HSE06 supercell at one k-point, with the atoms held where r²SCAN+rVV10 left them after a search in PBEsol, and corrected for its size", "program": "VASP 6.6.1, with our DFT code for the band gap and the permittivities, and pydefect 0.10.1 for the correction"}, "notes": ["Charges from +3 to −3 were calculated, in a supercell of 50 atoms whose images lie 10.9 Å apart. There, at one mean-value k-point, away from Γ, VASP relaxed 40 defect structures with PBEsol, and then, with r²SCAN+rVV10, the best at each charge that the defect held. A relaxation stops, often at its first step in the second functional, once it is predicted to gain under 4 meV more in the first or 8 meV in the second, and that gain is counted. One that runs out of steps may have up to 50 meV left. The size correction (after Kumagai and Oba) uses a static permittivity of 17 to 22 by axis.", "At a charge of −1 or above, the vacancy's holes can bond the anions around it in many ways. So further starting structures brought those anions together, or moved one towards the empty site. The most promising new structures, if any, were also relaxed in r²SCAN+rVV10, and count where it finds them clearly lower. A still lower one isn't ruled out.", "Only the nearest neighbours are listed, so longer bonds may be left out.", "A shallow level's depth isn't the hybrid's own, since the model takes its mass and permittivity from the study in r²SCAN."], "caution": "The crystal's structure or ground state is in some doubt; see the notes after the results.", "values": {"host_band_gap_eV": 0.68, "stable_charges": [1, 0], "transition_levels": [{"charges": "+1/0", "above_valence_band_eV": 0.67, "below_conduction_band_eV": 0.02, "kind": "shallow donor"}]}, "structure": {"cell": {"a": 7.521, "b": 4.246, "c": 9.296, "beta": 107.16}, "sites": [["Sr", "2e", 0.176, 0.25, 0.4004], ["Sr", "2e", 0.2295, 0.25, 0.9625], ["Al", "2e", 0.5078, 0.25, 0.7311], ["Ge", "2e", 0.6812, 0.25, 0.3031], ["P", "2e", 0.8235, 0.25, 0.8238]], "relaxed_in": "r²SCAN+rVV10", "starting_structure": "a calculated one from the Alexandria database"}, "ground_state": {"method": "r²SCAN+rVV10", "program": "our DFT code", "energy_above_hull_meV_per_atom": 47, "magnetic_order": "none"}, "notes_on_the_results": {"notes": ["VASP then ran HSE06 on five of the defect's structures and on the perfect cell, with the atoms held. Those are the states that were stable in r²SCAN or might become so, and the hybrid hasn't tested any other charge. The valence-band top is the perfect cell's highest level, moved by r²SCAN's step from its k-point to the true top, and the gap of 0.7 eV is HSE06's by our DFT code.", "As the Fermi level rises through the gap, the defect's charge goes from +1 to 0. (+1/0) is shallow: no deeper state of its electron was found, and a hydrogen-like model with a calculated band mass of 0.44 free-electron masses binds it by roughly 0.016 eV. No negative state was found to be stable in the gap (though the crossing (+1/−1) lies only 0.18 eV inside the conduction band).", "Counting from the valence-band top, the study from r²SCAN+rVV10's energies, in the same gap, has (+1/0) shallow, about 0.016 eV from the conduction-band bottom by a hydrogen-like model.", "At a charge of +1, one P atom nearby moves 1.9 Å, into the empty site, and then has 2 Ge at 2.54 Å.", "In HSE06 some of the charge is in a band at a charge of 0, so that state is left out.", "These further numbers aren't settled. A state at a charge of 0 isn't counted, since some of the charge is in a band. If it is counted, then by HSE06's own states, at +2, +1, 0, −1 and −2, (+1/0) lies 0.04 eV below the conduction-band bottom. The energy of so spread an electron depends on the cell. At its one k-point, the perfect crystal's lowest empty level lies 0.15 eV above the conduction-band bottom, and the electron gains up to 0.09 eV by exchange with itself.", "The remaining notes are on the crystal's structure and ground state.", "In r²SCAN+rVV10, a gap as narrow as this crystal's is often half the real one, or less."], "on_the_method": {"known_error": "This sort of defect wasn't checked systematically, but donors' levels deeper than 0.1 eV were 0.3 eV from measured ones on average, and anion vacancies' 0.5 eV."}}, "run_times": {"this_property": ["Our DFT code, r²SCAN single point, 2 runs (10 atoms): 9 s (36 k-points) and 24 s (144 k-points) on 4 vCPUs (AMD EPYC).", "Our DFT code, r²SCAN single point with band energies (10 atoms, 84 k-points, bands at 142 k-points): 16 s on 16 vCPUs (AMD EPYC).", "Our DFT code, r²SCAN single point with band energies, 3 runs (10 atoms, 84 k-points): from 18 s to 19 s (both of those: bands at 30 k-points) on 4 vCPUs (AMD EPYC), summing to 55 s.", "Our DFT code, HSE06 single point with band energies (10 atoms, 48 k-points, bands at 4 k-points): 1.9 min on 16 vCPUs (Intel Xeon).", "Our DFT code, r²SCAN single point with band energies (10 atoms, 72 k-points, bands at 4 k-points): 12 s on 4 vCPUs (Intel Xeon).", "Our DFT code, r²SCAN DFPT Γ-point phonons, permittivity and Born charges with their ground state (10 atoms, 84 k-points, 360-point k-mesh for the density and further k-points of its own for the field's response): 4.4 min on 16 vCPUs (Intel Xeon).", "pydefect, finite-size charge corrections, 45 runs: 2 to 4 s each on 4 vCPUs, summing to 1.8 min.", "Its runs, timed or not, include those on the perfect crystal, and the semilocal search for the defect's structures."]}}